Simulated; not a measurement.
{"material": "amorphous Ti₄₂Ta₃₀Ge₂₈ oxide", "family": "optical oxide films and glasses", "design": {"base": "Ti", "second": "Ta", "second_percent": 30, "third": "Ge", "third_percent": 28, "fourth": null, "fourth_percent": 0}, "nominal_atomic_percent": {"Ge": 8.89, "O": 68.25, "Ta": 9.52, "Ti": 13.33}, "method": "One cell of this glass, which learned potentials quenched from the melt and DFT then relaxed. One cell's values scatter about the glass's. Springs kept the hot anions from pairing. So fast a quench leaves more disorder than a real glass has, and the composition may really crystallise or unmix. VASP then calculated the cells in r²SCAN+rVV10 at one k-point, without spin. A cell counts as relaxed if no force is over 0.15 eV/Å. A learned potential proposes how the ions follow a strain or a field, and directions in which it slides are pinned. That can leave one cell's modulus a fifth too high. The moduli are Voigt's averages, an upper bound. Neighbours are counted within 1.32 times the cation's usual distance to its three nearest anions, and their means are over the cations. The mean bond length averages each kind of bond's median. The formation energy is from the elements' crystals and molecules, whose runs had their own cutoff and k-meshes, with no correction. The electrons' responses are plain r²SCAN's. The spectrum is of independent electrons on a finer mesh, with the empty bands raised by HSE06's shift. Tauc's line is fitted where α is 30,000 to 200,000 per cm, and no gap is given where it ends well below the cells' lowest transitions. The index is at 633 nm, from ε∞ in a finite field, with that spectrum's dispersion.", "check_against_measurements": {"summary": "Against measurements on dense films and bulk glasses of oxides and oxynitrides, this method's mean error, and its root-mean-square error in a change, were: density 1% low and 5% (45 cases); Young's modulus 18% low and 21% (29 cases); index 1% high and 3% (34 cases); dielectric constant κ 3% low and 37% (76 cases); Tauc gap 13% low and 23% (31 cases, and 1 with no value). Over amorphous materials of all sorts, they were 1% high and 2% for 50 bond lengths, and 1% high and 13% for 53 coordination numbers. No formation energy or thermal conductivity was compared.", "properties": {"density": {"bar": "met", "least_change_taken_as_resolved": "12%"}, "Young's modulus": {"bar": "missed, with an error in a change of 21% (23% among films), against a bar of 11% and 64% for predicting no change", "least_change_taken_as_resolved": "26%"}, "refractive index": {"bar": "missed, with an error in a change of 4.1% among films, against a bar of 3.5% and 19% for predicting no change", "least_change_taken_as_resolved": "7%"}, "dielectric constant κ": {"bar": "missed, with an error in a change of 37% (45% among films), against a bar of 15% and 90% for predicting no change", "least_change_taken_as_resolved": "57%"}, "Tauc gap": {"bar": "missed, with an error in a change of 23%, against a bar of 9% and 39% for predicting no change", "least_change_taken_as_resolved": "26%"}, "mean bond length": {"bar": "missed, with an error in a change of 2.7% among films, against a bar of 2% and 22% for predicting no change", "least_change_taken_as_resolved": "4%"}, "mean coordination number": {"bar": "missed, with an error in a change of 13% (15% among films), against a bar of 10% and 69% for predicting no change", "least_change_taken_as_resolved": "17%"}}}, "atoms_in_the_cell": {"Ge": 9, "O": 69, "Ta": 10, "Ti": 13}, "density_g_per_cm3": 4.966, "youngs_modulus_gpa": 70.242, "mean_coordination": 4.969, "mean_bond_length_angstrom": 1.878, "formation_energy_ev_per_atom": -2.763, "bulk_modulus_gpa": 54.575, "shear_modulus_gpa": 27.321, "failures": [], "structure_from_the_learned_potential": {"cubic_cell_side_angstrom": 11.2, "positions_angstrom": {"Ge": [[8.528, 8.623, 0.225], [7.885, 10.531, 6.287], [7.968, 6.191, 2.277], [4.653, 8.021, 10.493], [6.354, 8.11, 7.702], [9.194, 3.955, 9.263], [9.379, 0.972, 8.689], [6.291, 3.459, 10.191], [3.19, 10.079, 6.816]], "O": [[3.184, 7.281, 9.845], [4.073, 9.664, 10.673], [10.228, 4.135, 4.692], [1.446, 6.429, 7.761], [9.267, 2.61, 8.145], [6.592, 7.591, 4.729], [6.672, 9.834, 7.353], [10.046, 3.56, 10.727], [7.562, 4.495, 9.626], [9.13, 11.131, 7.347], [3.733, 11.049, 8.151], [2.374, 11.027, 5.591], [1.691, 9.685, 3.412], [7.035, 2.397, 3.501], [2.146, 7.663, 5.282], [8.696, 7.514, 10.129], [6.801, 2.802, 0.565], [4.049, 10.686, 2.047], [10.961, 0.51, 9.335], [4.977, 7.489, 6.845], [1.252, 3.306, 0.681], [6.088, 2.183, 9.041], [1.905, 0.753, 3.363], [0.256, 7.536, 3.261], [8.439, 0.803, 10.148], [9.088, 2.57, 2.279], [3.507, 1.739, 10.124], [9.866, 5.279, 8.391], [4.007, 8.638, 3.513], [8.622, 9.237, 5.349], [0.41, 2.76, 2.961], [2.182, 4.329, 9.656], [3.313, 1.986, 1.329], [8.176, 7.8, 1.709], [10.1, 0.095, 3.655], [7.858, 7.283, 7.2], [5.191, 3.537, 4.947], [5.615, 0.63, 0.008], [0.812, 3.78, 6.849], [10.9, 8.246, 8.075], [3.288, 2.907, 7.682], [5.458, 1.369, 6.665], [7.81, 0.14, 2.02], [10.955, 5.205, 2.144], [2.115, 8.932, 7.589], [3.68, 4.6, 1.399], [4.216, 6.105, 3.96], [3.493, 5.161, 6.548], [5.157, 7.189, 0.724], [6.464, 5.262, 2.408], [0.14, 9.55, 5.68], [4.753, 4.206, 10.318], [0.209, 1.431, 5.512], [1.135, 9.468, 10.226], [4.671, 0.743, 4.114], [0.211, 6.86, 10.149], [4.395, 9.622, 5.607], [7.534, 0.552, 5.057], [2.564, 3.065, 4.706], [9.919, 9.714, 0.379], [8.672, 4.803, 1.406], [2.633, 7.02, 1.883], [10.366, 6.938, 5.682], [5.993, 7.884, 9.382], [10.954, 1.214, 0.958], [7.181, 9.666, 11.12], [8.772, 6.306, 3.841], [1.826, 0.058, 0.583], [1.344, 5.222, 4.485]], "Ta": [[0.565, 10.996, 4.572], [3.104, 3.471, 11.132], [0.063, 10.916, 11.004], [10.556, 3.567, 1.373], [10.864, 5.87, 3.99], [4.437, 1.627, 8.23], [1.515, 7.923, 9.258], [3.824, 0.111, 0.365], [0.671, 3.185, 4.956], [2.148, 4.633, 7.775]], "Ti": [[7.304, 0.23, 0.241], [0.684, 7.925, 6.347], [1.54, 1.628, 1.839], [5.79, 1.79, 4.916], [4.816, 7.718, 4.997], [2.03, 7.895, 3.414], [3.534, 10.483, 3.868], [9.994, 6.968, 9.002], [7.348, 3.538, 2.1], [8.358, 7.49, 5.415], [8.536, 1.019, 3.344], [4.199, 6.212, 1.989], [3.687, 4.487, 4.895]]}}, "structure_relaxed_by_dft": {"cubic_cell_side_angstrom": 11.19, "positions_angstrom": {"Ge": [[8.51, 8.632, 0.215], [7.872, 10.508, 6.281], [7.947, 6.191, 2.255], [4.675, 8.012, 10.493], [6.342, 8.09, 7.693], [9.188, 3.955, 9.221], [9.374, 0.971, 8.678], [6.297, 3.452, 10.18], [3.194, 10.067, 6.818]], "O": [[3.197, 7.277, 9.85], [4.094, 9.659, 10.658], [10.195, 4.125, 4.695], [1.449, 6.426, 7.759], [9.24, 2.602, 8.108], [6.56, 7.577, 4.739], [6.652, 9.82, 7.347], [10.047, 3.554, 10.685], [7.557, 4.497, 9.603], [9.124, 11.088, 7.353], [3.746, 11.022, 8.164], [2.382, 11.026, 5.592], [1.698, 9.666, 3.431], [7.036, 2.388, 3.506], [2.177, 7.66, 5.284], [8.692, 7.522, 10.104], [6.808, 2.791, 0.568], [4.027, 10.668, 2.043], [10.969, 0.526, 9.315], [4.943, 7.483, 6.853], [1.26, 3.314, 0.69], [6.093, 2.156, 9.043], [1.899, 0.74, 3.357], [0.248, 7.529, 3.254], [8.454, 0.818, 10.158], [9.067, 2.569, 2.265], [3.503, 1.742, 10.113], [9.871, 5.277, 8.35], [4.011, 8.617, 3.503], [8.61, 9.225, 5.324], [0.4, 2.763, 2.965], [2.181, 4.329, 9.648], [3.315, 1.992, 1.335], [8.17, 7.81, 1.709], [10.097, 0.111, 3.657], [7.84, 7.263, 7.172], [5.206, 3.537, 4.958], [5.609, 0.652, 0.04], [0.803, 3.766, 6.86], [10.905, 8.239, 8.066], [3.3, 2.912, 7.672], [5.469, 1.347, 6.664], [7.804, 0.122, 2.031], [10.938, 5.189, 2.146], [2.11, 8.92, 7.584], [3.676, 4.601, 1.412], [4.19, 6.091, 3.951], [3.494, 5.166, 6.53], [5.178, 7.185, 0.744], [6.444, 5.253, 2.403], [0.147, 9.54, 5.683], [4.757, 4.203, 10.315], [0.225, 1.436, 5.53], [1.129, 9.465, 10.223], [4.665, 0.744, 4.119], [0.213, 6.849, 10.142], [4.391, 9.609, 5.599], [7.532, 0.554, 5.057], [2.564, 3.062, 4.645], [9.898, 9.725, 0.377], [8.653, 4.798, 1.389], [2.634, 7.024, 1.867], [10.351, 6.94, 5.669], [6.009, 7.859, 9.38], [10.934, 1.26, 0.953], [7.152, 9.671, 11.098], [8.747, 6.294, 3.826], [1.818, 0.085, 0.578], [1.316, 5.219, 4.501]], "Ta": [[0.573, 10.996, 4.58], [3.106, 3.472, 11.125], [0.058, 10.93, 10.992], [10.53, 3.551, 1.35], [10.823, 5.856, 3.978], [4.438, 1.619, 8.228], [1.525, 7.922, 9.258], [3.817, 0.117, 0.36], [0.668, 3.198, 4.962], [2.153, 4.63, 7.767]], "Ti": [[7.299, 0.242, 0.255], [0.684, 7.91, 6.335], [1.534, 1.646, 1.849], [5.797, 1.781, 4.923], [4.779, 7.705, 5.002], [2.019, 7.871, 3.408], [3.532, 10.467, 3.863], [9.997, 6.962, 8.99], [7.329, 3.535, 2.109], [8.333, 7.476, 5.395], [8.531, 1.013, 3.341], [4.2, 6.21, 1.994], [3.693, 4.463, 4.889]]}}, "run_times": ["melt and quench on the learned potential PET-MAD-S 1.6 (with VASP's single points, to correct its pressure), 6 runs (97 to 104 atoms): 9,710 to 25,073 s each on 4 vCPUs (AMD EPYC).", "r²SCAN+rVV10 relaxation in VASP, 6 runs (97 to 104 atoms): 878 to 6,551 s each on 16 vCPUs (AMD EPYC, Intel Xeon).", "r²SCAN response to a field in VASP, 4 runs (101 to 104 atoms): 2,247 to 3,206 s each on 16 vCPUs (AMD EPYC).", "r²SCAN+rVV10 force constants in VASP, 4 runs (101 to 104 atoms): 1,187 to 2,050 s each on 16 vCPUs (AMD EPYC).", "r²SCAN+rVV10 elastic constants in VASP, 5 runs (97 to 104 atoms): 1,962 to 2,449 s each on 16 vCPUs (AMD EPYC, Intel Xeon).", "HSE06 levels in VASP, 4 runs (101 to 104 atoms): 313 to 422 s each on 16 vCPUs (AMD EPYC, Intel Xeon).", "r²SCAN optical spectrum in VASP, 4 runs (101 to 104 atoms): 720 to 1,372 s each on 16 vCPUs (AMD EPYC, Intel Xeon).", "r²SCAN+rVV10 elastic constants in VASP, with no result: 1,918 s on 16 vCPUs (Intel Xeon)."]}